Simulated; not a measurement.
{"formula": "BiZnO2F", "space_group": "P2_1/m", "property": "band gap", "method": {"name": "HSE06, without phonons or spin–orbit coupling, but for the values that name the coupling", "program": "dft", "known_error": "In our tests on 56 compounds of Tl, Pb or Bi, HSE06 without spin–orbit coupling missed the measured gap by 0.5 eV on average, and was usually too wide."}, "notes": ["HSE06's band edges were sought on its k-mesh, at points where the ground state's bands lie at or near their edges, and where its own levels pointed to a narrower gap. So a place that symmetry doesn't fix is usually taken from those bands, and is only rough.", "The change that spin–orbit coupling makes to the gap is from HSE06 made self-consistent with it.", "In our tests on 16 gaps under 4 eV, HSE06 with the coupling was 0.2 eV narrower than measured on average, and it can be 1 eV narrower in an ionic crystal.", "Coordinates of k are in the reciprocal axes of the conventional cell."], "values": {"band_gap_eV": 4.42, "gap_type": "indirect", "valence_top_at": "zone-boundary point k = (0.5, 0.5, 0)", "conduction_bottom_at": "near k = (0.19, 0, −0.19)", "least_direct_gap_eV": 4.69, "least_direct_gap_at": "near k = (0.18, 0, −0.15)", "band_gap_with_spin_orbit_eV": 4.23, "least_direct_gap_with_spin_orbit_eV": 4.46}, "structure": {"cell": {"a": 4.921, "b": 3.959, "c": 7.356, "beta": 87.54}, "sites": [["Bi", "2e", 0.2444, 0.25, 0.3579], ["Zn", "2e", 0.1312, 0.25, 0.8741], ["O", "2e", 0.9728, 0.25, 0.6133], ["O", "2e", 0.9922, 0.25, 0.1354], ["F", "2e", 0.52, 0.25, 0.8265]], "relaxed_in": "r²SCAN+rVV10", "starting_structure": "a calculated one from the Open Quantum Materials Database"}, "ground_state": {"method": "r²SCAN+rVV10", "program": "dft", "energy_above_hull_meV_per_atom": 73, "band_gap_eV": 3.36, "band_gap_with_spin_orbit_eV": 3.17, "magnetic_order": "none"}, "run_times": {"this_property": ["HSE06 single point with band energies, 2 runs (10 atoms): 10 s (32 k-points, bands at 4 k-points) and 13 s (36 k-points, bands at 11 k-points) on 16 vCPUs (AMD EPYC).", "HSE06+SOC single point with band energies (10 atoms, 32 k-points, bands at 4 k-points): 55 s on 16 vCPUs (AMD EPYC).", "Together these used 21 vCPU-minutes."]}}